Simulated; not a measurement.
{"formula": "K7PbBi2B15O30", "space_group": "R32", "property": "orbital make-up of the electronic states", "method": {"name": "r²SCAN, with Löwdin's projections of the states", "program": "our DFT code", "known_error": "In our tests on 61 crystals, our DFT code and VASP agreed within 0.05 eV on a centre and 1 point on a share nine times in ten, but another choice of orbitals often changes a share by 10 to 60% of itself, and typically moves a centre by 0.1 eV, or by 0.3 for an early metal's d and 0.7 for a metal's p."}, "notes": ["Our DFT code projects the states on free atoms' orbitals, made orthogonal by Löwdin's method, and our own script averages over energy, so counts and shares are approximate.", "A shell's centre is the mean energy of the middle 80% of its filled states, over all its element's atoms, and its marks are the means around their 10% and 90% points. Its count includes its share of the bonds, so a formally empty shell has one too.", "What a shell has below the lowest energy that is counted, as in the 2s bands of N, O and F, is left out, so its count can be short.", "Energies are from the valence-band top, and states are counted down to −12 eV, or −17 for K 3p, Pb 6s and Bi 6s. A shell may have gaps between its marks, so its centre is a mean and needn't be a level. Weight in a distant band can pull a mark far out, and the centre too.", "The shares of the highest filled and the lowest empty state are means over any states that are degenerate with them. Those within 0.3 eV can differ, since a flatter band nearby can outweigh that state.", "The rest of the states lies in shells that aren't named, such as most elements' outer s, or in no orbital, as between the atoms. At the lowest empty state it is so large that the named shells are a poor description. Most metals' empty p shells aren't projected on, so their neighbours' counts and shares take in part of that weight.", "These states are calculated without spin–orbit coupling, which would split Bi 6p and Pb 6p.", "The remaining notes are on the crystal's structure and ground state.", "With spin–orbit coupling a gap in r²SCAN is usually too narrow, so it needn't be nearer the real one than the gap without."], "caution": "The crystal's structure or ground state is in some doubt; see the notes after the results.", "values": {"filled_shells": {"K 3p": {"electrons_per_atom": 6.0, "centre_eV": -12.77, "lower_mark_eV": -12.9, "upper_mark_eV": -12.7}, "Pb 6s": {"electrons_per_atom": 1.9, "centre_eV": -5.96, "lower_mark_eV": -8.1, "upper_mark_eV": -1.0}, "Pb 6p": {"electrons_per_atom": 0.8, "centre_eV": -3.79, "lower_mark_eV": -6.3, "upper_mark_eV": -2.3}, "Bi 6s": {"electrons_per_atom": 1.8, "centre_eV": -8.2, "lower_mark_eV": -10.5, "upper_mark_eV": -0.4}, "Bi 6p": {"electrons_per_atom": 1.2, "centre_eV": -4.74, "lower_mark_eV": -6.9, "upper_mark_eV": -2.4}, "B 2p": {"electrons_per_atom": 1.1, "centre_eV": -5.95, "lower_mark_eV": -8.3, "upper_mark_eV": -3.4}, "O 2p": {"electrons_per_atom": 4.9, "centre_eV": -3.96, "lower_mark_eV": -8.1, "upper_mark_eV": -1.9}}, "shares_within_0.3_eV_of_the_valence_band_top_percent": {"O 2p": 76, "Bi 6s": 14, "Pb 6s": 5, "B 2p": 2, "the rest": 3}, "shares_within_0.3_eV_of_the_conduction_band_bottom_percent": {"Pb 6p": 49, "O 2p": 8, "Bi 6p": 6, "B 2p": 2, "the rest": 34}, "shares_of_the_highest_filled_state_percent": {"O 2p": 78, "Bi 6s": 14, "Pb 6s": 4, "B 2p": 1, "the rest": 2}, "shares_of_the_lowest_empty_state_percent": {"Pb 6p": 41, "O 2p": 6, "Bi 6p": 5, "B 2p": 2, "Bi 6s": 1, "the rest": 44}}, "structure": {"cell": {"a": 13.327, "c": 15.397}, "sites": [["K", "3a", 0, 0, 0], ["K", "9d", 0.4878, 0, 0], ["K", "9e", 0.4721, 0, 0.5], ["Pb", "3b", 0, 0, 0.5], ["Bi", "6c", 0, 0, 0.265], ["B", "9d", 0.7485, 0, 0], ["B", "18f", 0.083, 0.557, 0.2839], ["B", "18f", 0.0971, 0.5634, 0.7993], ["O", "18f", 0.0094, 0.8186, 0.0771], ["O", "18f", 0.0185, 0.4952, 0.2117], ["O", "18f", 0.034, 0.5974, 0.3432], ["O", "18f", 0.0493, 0.1434, 0.6265], ["O", "18f", 0.0579, 0.1766, 0.1958]], "relaxed_in": "r²SCAN", "starting_structure": "a calculated one from the Materials Cloud three-dimensional crystals database, as copied in the data set Massive Atomic Diversity"}, "ground_state": {"method": "r²SCAN", "program": "our DFT code", "energy_above_hull_meV_per_atom": 19, "magnetic_order": "none"}, "notes_on_the_results": {"notes": ["The highest energy at which K 3p holds most of the states is −12.64 eV, and the next band begins 2.05 eV above that.", "The remaining notes are on the crystal's structure and ground state.", "The ground state's band edges weren't searched for again with spin–orbit coupling, so its gap with that may be too wide.", "Without spin–orbit coupling, a wide gap in r²SCAN of an oxide of Bi is typically within about 10% of the measured edge of absorption."]}, "run_times": {"this_property": ["Our DFT code, r²SCAN single point with density of states (55 atoms, 3×3×3 k-mesh, 6×6×6 k-mesh for the density of states): 2.5 min on 16 vCPUs (AMD EPYC)."]}}